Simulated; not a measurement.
{"formula": "SiS2", "space_group": "P2_1/c", "property": "vacancy", "of": {"defect": "S vacancy", "site": ["S", "4e", 0.2521, 0.1412, 0.4903], "charge": 0}, "method": {"name": "r²SCAN+rVV10 supercell, relaxed in a fixed cell", "program": "dft", "known_error": "In 25 pure metals the vacancy's energy was 0.3 eV from the measured one on average and up to 1.1 eV off, and five vacancies other than O's in compounds with a gap were 0.2 to 1.1 eV too low; no alloy or metallic compound was checked, and of magnetic compounds only two oxides, whose O vacancies were 0.3 and 0.9 eV too high."}, "notes": ["It is in a supercell of 72 atoms that repeats every 12.3 Å.", "In the compound the chemical potential of S is at most its element's, and wherever it is lower, the vacancy costs less by as much.", "Only the neutral defect was calculated, though in a crystal with a gap a charged one may cost less.", "An element's sites are numbered in the order in which the structure lists them.", "The remaining notes are on the crystal's structure and ground state.", "The gap in r²SCAN+rVV10 is typically 20 to 30% too narrow, by our tests."], "structure": {"cell": {"a": 6.192, "b": 7.814, "c": 5.843, "beta": 103.78}, "sites": [["Si", "4e", 0.1223, 0.1352, 0.1171], ["S", "4e", 0.2286, 0.6065, 0.5115], ["S", "4e", 0.2521, 0.1412, 0.4903]], "relaxed_in": "r²SCAN+rVV10", "starting_structure": "a calculated one from the Materials Project"}, "values": {"formation_energy_with_its_atom_put_in_its_element_eV": 2.3, "the_same_with_no_atom_moved_eV": 3.46, "element_as": "orthorhombic S₈ (space group Fddd)", "change_of_net_moment_muB": 0.0}, "ground_state": {"method": "r²SCAN+rVV10", "program": "dft", "energy_above_hull_meV_per_atom": 0, "magnetic_order": "none"}, "notes_on_the_results": {"notes": ["Of the sites that DFT relaxed, the cheapest is S2.", "Relaxing moves the nearest atoms: 2 Si by 0.22 Å inwards on average. The distances that shorten by 0.4 Å or more, to under 3.6 Å, are 1 Si–Si from 3.43 to 2.50 Å and 2 S–Si from 3.95 to 3.53 Å. Further out, 2 S move by 0.6 Å.", "The crystal's gap in r²SCAN+rVV10 is 3.36 eV, and the vacancy leaves no level deep in it, and no free electrons or holes. Its filled levels lie in the valence band or near it, so any electrons that it frees lie that low, which doesn't rule out a deep donor.", "A learned potential (PET-OMat) gave DFT its first guesses, and found no other low minimum by pushing the atoms around this vacancy. From the undistorted crystal, DFT reached the same energy. Also relaxed: S1, 0.28 eV higher (its largest move is S's 0.35 Å and its shortest new contact is Si–Si at 2.30 Å)."]}, "run_times": {"this_property": ["The learned potential PET-OMat, relaxations of a supercell with a vacancy (71 atoms, 2 defect positions): 97 s on 16 vCPUs (AMD EPYC).", "r²SCAN+rVV10 relaxation in a fixed cell, 2 runs (71 atoms, 4 k-points): 21 s (5 steps) and 28 s (6 steps) on 16 vCPUs (AMD EPYC).", "r²SCAN+rVV10 single point, 11 runs (71 atoms): from 13 s (4 k-points) to 26 s (4 k-points, spin-polarised) on 16 vCPUs (AMD EPYC), summing to 3.9 min.", "r²SCAN+rVV10 single point, 2 runs (12 atoms): 13 s (24 k-points) and 16 s (72 k-points) on 4 vCPUs.", "r²SCAN+rVV10 relaxation in a fixed cell, 3 runs (4 k-points): from 23 s (72 atoms, 7 steps) to 32 s (71 atoms, 8 steps) on 16 vCPUs (AMD EPYC), summing to 84 s.", "Together these used 2.1 vCPU-hours.", "Its runs, timed or not, include those on the perfect crystal, but not any shared ones behind its element's energy."]}}